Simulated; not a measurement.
{"formula": "MgIrGe", "space_group": "P4/nmm", "property": "Bader charges", "method": {"name": "r²SCAN, with Bader's analysis of the density", "program": "our DFT code", "known_error": "In our tests on over 100 crystals, our DFT code's and VASP's mean charges of an element differed by 0.01 e in the median, and by about 0.3 e at most, in perchlorates, where our DFT code's match a calculation with all the electrons."}, "notes": ["A Bader charge is not an oxidation state: in a salt it's usually smaller, and in an alloy it also counts how the atoms share the space.", "Our own script averages the atoms' charges, and gives any maximum of the density on a bond between two like atoms of a non-metal or metalloid to those atoms.", "Electrons between the atoms, as in an electride, count as an atom's unless the density has a maximum there.", "The values leave out spin–orbit coupling."], "caution": "The crystal's structure or ground state is in some doubt; see the notes after the results.", "values": {"mean_charges_e": {"Mg": 1.61, "Ir": -1.2, "Ge": -0.41}, "mean_basin_volumes_Å3": {"Mg": 6.2, "Ir": 21.7, "Ge": 23.5}}, "structure": {"origin_choice": 2, "cell": {"a": 4.1, "c": 6.115}, "sites": [["Mg", "2c", 0.25, 0.25, 0.3104], ["Ir", "2a", 0.75, 0.25, 0], ["Ge", "2c", 0.25, 0.25, 0.7577]], "relaxed_in": "r²SCAN", "starting_structure": "a calculated one from the Alexandria database"}, "ground_state": {"method": "r²SCAN", "program": "our DFT code", "energy_above_hull_meV_per_atom": 60, "magnetic_order": "none"}, "notes_on_the_results": {"notes": ["The remaining notes are on the crystal's structure and ground state.", "The crystal lies 60 meV per atom above another structure of this formula, one from OQMD in space group Pnma."]}, "run_times": {"this_property": ["Our DFT code, r²SCAN single point with Bader charges (6 atoms, 864 k-points): 19 s on 4 vCPUs (Intel Xeon)."]}}